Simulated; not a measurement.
{"series": "Substitutional Zn at the 30° Shockley partial in diamond-cubic elements", "what_changes": "the host", "about": "These values are gathered from the members' own records, and the series may have further members that aren't given here. A pair of members is compared in the methods that have both. The methods disagree on it if two put it in opposite orders, each by more than any stated margin, and it's otherwise too close to tell if one is within that margin. Signs are counted likewise. A percentage is null where the mean size is within the margin. Agreement between methods doesn't show that they're right.", "quantities": [{"quantity": "the binding energy at the best place found, with the Fermi level at mid-gap unless a note says otherwise, in eV (positive for attraction)", "methods_and_checks": ["Plane-wave PAW DFT, on periodic arrays of dislocations 1 to 4 nm apart. r²SCAN relaxed the structures, and the other methods are single points. This kind of calculation missed its small check against measurements. In Si, r²SCAN binds neutral O 44% and neutral B 90% more strongly than measured, and neutral Au 53% more weakly, though measurements average over sites. A weaker check of sites, mostly against images of nitride alloys, passed with 9 of 10: in eight cases in GaN, AlN and diamond (four from one experiment) r²SCAN puts the solute on the observed side of the core, as its size alone would, and in GaN it picks the dislocation that gathers more Al, but not the one that gathers more Mg. Binding energies in other hosts, and the charge levels, are unchecked."], "members": [{"member": "Si", "note": "Its charge is 0 at the core and −1 in the perfect crystal.", "r²SCAN": 0.82, "HSE06": 0.88, "dielectric-dependent r²SCAN hybrid": 0.82}, {"member": "Ge", "note": "Its charge is −2 at the core and −2 in the perfect crystal. Its record lists doubts.", "r²SCAN": 0.35, "HSE06": 0.41, "dielectric-dependent r²SCAN hybrid": 0.37}], "agreement": {"margin": 0.03, "all methods": {"on_each_member's_sign": {"agree": 2, "disagree": 0}, "on_each_pair's_order": {"agree": 1, "disagree": 0}}, "HSE06 against r²SCAN": {"on_each_member's_sign": {"agree": 2, "disagree": 0}, "on_each_pair's_order": {"agree": 1, "disagree": 0}, "mean_difference": 0.06, "mean_absolute_difference_as_percent_of_the_mean_size": 10.3, "mean_absolute_difference_in_changes_between_members_as_percent_of_their_mean_size": 0.0}, "dielectric-dependent r²SCAN hybrid against r²SCAN": {"on_each_member's_sign": {"agree": 2, "disagree": 0}, "on_each_pair's_order": {"agree": 1, "disagree": 0}, "mean_difference": 0.01, "mean_absolute_difference_as_percent_of_the_mean_size": 1.7, "mean_absolute_difference_in_changes_between_members_as_percent_of_their_mean_size": 4.3}}}]}